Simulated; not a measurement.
{"formula": "Ba5Bi2AsO", "space_group": "Cmc2_1", "property": "band gap", "method": {"name": "HSE06, without phonons or spin–orbit coupling, but for the values that name the coupling", "program": "dft", "known_error": "In our tests HSE06 closed several narrow gaps, of up to 0.3 eV, and an optical one of 0.75 eV. A zero can also be false where the real crystal has a lower symmetry."}, "notes": ["The calculation keeps the crystal's symmetry, so it could miss a gap that needs orbitals or charges to order, or atoms to pair."], "values": {"band_gap_eV": 0.0, "band_gap_with_spin_orbit_eV": 0.0}, "structure": {"cell": {"a": 4.539, "b": 20.272, "c": 15.438}, "sites": [["Ba", "4a", 0, 0.0115, 0], ["Ba", "4a", 0, 0.1637, 0.2351], ["Ba", "4a", 0, 0.1645, 0.6053], ["Ba", "4a", 0, 0.2056, 0.8988], ["Ba", "4a", 0, 0.4779, 0.2173], ["Bi", "4a", 0, 0.3586, 0.562], ["Bi", "4a", 0, 0.3895, 0.9079], ["As", "4a", 0, 0.3191, 0.2547], ["O", "4a", 0, 0.0391, 0.6404]], "relaxed_in": "r²SCAN+rVV10", "starting_structure": "a calculated one from the Alexandria database"}, "ground_state": {"method": "r²SCAN+rVV10", "program": "dft", "energy_above_hull_meV_per_atom": 93, "band_gap_eV": 0.0, "band_gap_with_spin_orbit_eV": 0.0, "magnetic_order": "none"}, "notes_on_the_results": {"notes": ["When HSE06 is made self-consistent with spin–orbit coupling, there is still no gap."]}, "run_times": {"this_property": ["HSE06 single point with band energies (18 atoms, 20 k-points, bands at 7 k-points): 56 s on 32 vCPUs (Intel Xeon).", "r²SCAN+SOC single point with band energies (18 atoms, 81 k-points, with a search for the band edges over many further k-points): 2.1 min on 16 vCPUs (Intel Xeon).", "HSE06+SOC single point with band energies (18 atoms, 20 k-points, bands at 3 k-points): 34 min on 8 vCPUs (Intel Xeon).", "r²SCAN single point (18 atoms, 20 k-points): 37 s on 4 vCPUs (Intel Xeon).", "r²SCAN single point (18 atoms, 144 k-points): 36 s on 16 vCPUs (Intel Xeon).", "r²SCAN single point with band energies (18 atoms, 80 k-points, bands at 98 k-points): 72 s on 16 vCPUs (Intel Xeon).", "Together these used 6.1 vCPU-hours."]}}